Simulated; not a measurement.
{"material": "amorphous AlN", "defect": "H in place of N", "method": "These results are calculated by density functional theory, in the hybrid HSE06 unless a key names another functional. The film is modelled by 6 periodic cells, with no surface, which were chosen from 12 for a low energy and a wide gap. First the learned potential PET-MAD-S 1.6 quenched them from the melt at about 100 K/ps, with springs to keep hot anions from pairing. r²SCAN then aged each by keeping whichever of over 100 local disturbances lowered it, and r²SCAN+rVV10 relaxed it to zero stress. Plain r²SCAN then relaxed its atoms once more. Each site is a random N atom of a cell. The film only relaxes about the defect, and isn't melted or annealed with it, so an impurity that was there during growth may be bonded otherwise. Our plane-wave PAW DFT code relaxed each charge at fixed volume and spin, first in r²SCAN (500 eV) from distorted starts and from the neighbouring charges' structures, and then in HSE06 (450 eV) from the best of those, at the k-point (¼, ¼, ¼), with Γ too for the band edges. Spin–orbit coupling and zero-point motion are left out. Charged cells have Kumagai and Oba's correction, and vertical levels that of Gake et al., both in our own code, with the film's dielectric constants from perturbation theory in r²SCAN, at Γ in one to three of its cells.", "known_error": "In our tests, mostly on vacancies, H and main-group guests in oxides and nitrides, a site's thermodynamic level in HSE06 moved by 0.05 eV in VASP at the same structures (root mean square), by 0.2 in a cell four times as large, and by 0.2 with 60% more starts, which moved a mean of six sites by 0.1. Most hardly moved, and a few by 1 eV or more. Those starts moved HSE06's vertical levels by 0.4 eV, and formation energies in both HSE06 and r²SCAN by 0.2, apart from two sites in Si₃N₄. Where we compared them, HSE06's gaps of such cells lay from about 1.5 eV under measured ones (SiO₂ and AlN) to about 1 over (Nb₂O₅), so whether a level near an edge is in a real film's gap isn't settled.", "check_against_measurements": "We found no measured level of an identified defect in an amorphous nitride. In HSE06, eleven vertical levels in amorphous oxides were 0.9 eV from measured absorption, photoemission and detrapping energies (root mean square), which misses our bar of 0.6, though an absorption also has the attraction that these leave out. The error in a change was 1.2 eV, against 2.1 for predicting none. HSE06's thermodynamic levels in two silicate glasses failed against redox potentials in melts: under 80% of pairs were in order, and changes were worse than predicting none. A melt compensates each charge and these cells don't, and the errors follow the defect's charge, by about 1 eV for each unit.", "definitions": "A level is the Fermi level at which two relaxed charges are equal in energy, whatever barrier lies between them. A vertical level keeps the atoms of its first charge, and has no attraction between electron and hole. Each method's edges are its own highest filled and lowest empty levels of the same cell with nothing added. They can be tail states, and they and the film's own traps can lie on the miscoordinated atoms that a fast quench leaves. U is the level at which a charge gains an electron less that at which it loses one. It is given only at sites where every carrier is on or beside the defect, so its mean needn't be the difference of the mean levels. A carrier counts as spread if under about half of it lies in a sphere of 15 atoms' volume. So small a cell can't hold a shallow, hydrogen-like state. A state with no unpaired electron is spin-restricted. Each method has its own state of each charge, which is the lowest that it found, except that one with a spread carrier has to be 0.7 eV lower to count, and one with a carrier trapped elsewhere 0.5 eV. Charges that weren't tried can be lower, as the film itself can trap further carriers. A bond is any contact within 0.45 Å of the covalent radii's sum that no third atom bridges at over 80°. Formation energies have the Fermi level at the method's own valence edge, and exchange atoms with H₂ molecules and N₂ molecules. They leave out what the glass itself gained, where undoing the defect shows a gain. An atom's spin or share is that in its Voronoi cell.", "charges_tried": ["+2", "+1", "0", "−1"], "site": "3 of 6", "place_angstrom": [8.14, 3.51, 7.27], "bonds_of_the_N_that_was_there_in_r2scan": "Al at 1.83, Al at 1.90, Al at 1.92, Al at 1.97 Å", "the_host_cells_atoms_by_number_of_bonds_in_r2scan": {"Al": {"4": 52, "5": 2}, "N": {"3": 3, "4": 48, "5": 3}}, "structure_before_relaxing_made_from_the_r2scan_host": {"lattice_angstrom": [[10.705, 0.008, -0.05], [0.007, 10.596, -0.036], [-0.052, -0.034, 10.426]], "positions_angstrom": {"Al1": [0.18, 5.6, 6.19], "Al2": [9.74, 8.95, 0.03], "Al3": [0.81, 7.41, 4.49], "Al4": [8.64, 6.79, 5.51], "Al5": [7.85, 10.58, 8.71], "Al6": [9.98, 5.23, 3.28], "Al7": [3.62, 3.82, 0.92], "Al8": [7.0, 4.4, 2.62], "Al9": [1.84, 9.58, 0.05], "Al10": [10.07, 8.92, 7.12], "Al11": [5.59, 8.86, 8.34], "Al12": [6.46, 2.64, 7.84], "Al13": [5.96, 7.33, 3.9], "Al14": [3.19, 8.7, 2.7], "Al15": [0.47, 6.68, 9.17], "Al16": [4.3, 9.15, 5.43], "Al17": [2.91, 1.41, 4.51], "Al18": [7.41, 5.04, 7.98], "Al19": [2.12, 4.31, 3.84], "Al20": [-0.01, 2.29, 3.28], "Al21": [10.33, 1.39, 9.77], "Al22": [5.8, 7.03, 6.64], "Al23": [6.03, 1.78, 0.34], "Al24": [1.86, 9.56, 5.66], "Al25": [9.73, 3.55, 8.34], "Al26": [4.44, 5.4, 8.62], "Al27": [6.27, 4.8, 10.29], "Al28": [8.94, 8.24, 2.96], "Al29": [2.64, 1.92, 9.81], "Al30": [7.32, 9.58, 5.58], "Al31": [3.19, 8.3, 8.06], "Al32": [1.85, 4.06, 8.41], "Al33": [8.57, 0.94, 3.85], "Al34": [0.53, 4.23, 0.77], "Al35": [9.81, 0.95, 6.47], "Al36": [3.13, 6.24, 6.01], "Al37": [1.28, 0.94, 7.89], "Al38": [5.68, 10.45, 3.06], "Al39": [5.76, 1.91, 4.73], "Al40": [8.4, 3.54, 5.39], "Al41": [3.64, 7.24, 0.07], "Al42": [3.62, 3.23, 6.63], "Al43": [4.62, 9.96, 0.2], "Al44": [8.93, 6.2, 0.75], "Al45": [4.25, 5.97, 2.02], "Al46": [0.58, 10.03, 2.76], "Al47": [4.13, 0.78, 7.37], "Al48": [8.62, 3.26, 1.11], "Al49": [0.91, 7.22, 1.64], "Al50": [5.06, 4.71, 4.13], "Al51": [3.23, 1.11, 2.06], "Al52": [6.83, 8.67, 0.51], "Al53": [8.11, 7.39, 8.66], "Al54": [8.48, 0.32, 1.46], "N55": [9.85, 3.17, 10.23], "N56": [0.58, 10.27, 6.71], "N57": [6.72, 3.4, 0.99], "N58": [0.59, 3.99, 2.74], "N59": [9.0, 1.91, 2.27], "N60": [4.45, 5.41, 0.15], "N61": [7.79, 5.81, 9.69], "N62": [6.46, 10.6, 1.27], "N63": [7.19, 8.9, 9.14], "N64": [4.9, 6.19, 5.27], "N65": [6.61, 1.32, 9.07], "N66": [4.46, 1.24, 3.45], "N67": [10.4, 7.02, 3.04], "N68": [0.54, 9.0, 1.15], "N69": [2.75, 3.11, 5.08], "N70": [5.2, 2.13, 6.54], "N71": [2.11, 7.81, 9.44], "N72": [4.82, 8.82, 3.64], "N73": [5.82, 8.92, 6.45], "N74": [8.43, 8.01, 1.15], "N75": [1.66, 8.97, 3.89], "N76": [5.11, 8.23, 0.43], "N77": [7.69, 7.96, 4.39], "N78": [6.9, 0.4, 4.43], "N79": [9.37, 5.09, 5.05], "N80": [5.91, 5.89, 2.78], "N81": [3.18, 10.01, 1.32], "N82": [4.1, 2.0, 0.57], "N83": [2.02, 3.67, 10.25], "N84": [10.42, 1.91, 7.93], "N85": [4.74, 7.16, 8.19], "N86": [9.12, 0.07, 10.19], "N87": [3.3, 0.11, 5.81], "N88": [2.81, 7.11, 1.82], "N89": [0.28, 5.02, 7.99], "N90": [6.64, 3.56, 4.31], "N91": [1.51, 1.14, 3.07], "N92": [2.87, 8.1, 6.28], "N93": [10.35, 7.49, 5.97], "N94": [7.57, 6.6, 7.03], "N95": [9.39, 10.05, 2.99], "N96": [3.17, 4.89, 7.42], "N97": [8.66, 4.9, 2.04], "N98": [3.66, 4.38, 2.74], "N99": [1.35, 0.59, 9.76], "N100": [5.85, 4.27, 8.54], "N101": [9.58, 2.03, 4.94], "N102": [4.12, 9.98, 8.68], "N103": [2.76, 2.12, 7.95], "N104": [9.89, 8.01, 8.79], "N105": [0.11, 6.04, 0.43], "N106": [8.57, 10.18, 6.89], "N107": [1.65, 5.79, 4.98], "H108": [8.14, 3.51, 7.27]}}, "gap_in_hse06_ev": 3.42, "gap_in_r2scan_ev": 2.65, "levels": [{"charges": "+2/+1", "above_valence_edge_in_hse06_ev": 1.5, "below_conduction_edge_in_hse06_ev": 1.92, "above_valence_edge_in_r2scan_ev": 0.83}, {"charges": "+1/0", "above_valence_edge_in_hse06_ev": 0.71, "below_conduction_edge_in_hse06_ev": 2.71, "above_valence_edge_in_r2scan_ev": 0.2}, {"charges": "0/−1", "above_valence_edge_in_hse06_ev": 3.47, "below_conduction_edge_in_hse06_ev": -0.05, "above_valence_edge_in_r2scan_ev": 2.82, "notes_on_hse06": ["Here it lies above the conduction edge, so charge −1 is at best metastable.", "Here the spin changes on the atoms beside the H, and hardly on the H itself."]}, {"charges": "+2/0", "above_valence_edge_in_hse06_ev": 1.11, "below_conduction_edge_in_hse06_ev": 2.32, "above_valence_edge_in_r2scan_ev": 0.52}], "vertical_levels": [{"from_charge": "+1", "to_charge": "+2", "above_valence_edge_in_hse06_ev": 0.32, "below_conduction_edge_in_hse06_ev": 3.11}, {"from_charge": "+1", "to_charge": "0", "above_valence_edge_in_hse06_ev": 2.88, "below_conduction_edge_in_hse06_ev": 0.55}], "u_by_charge_in_hse06_ev": {"+1": -0.79, "0": 2.76}, "states_in_hse06": [{"charge": "+2", "unpaired_electrons": 0, "lowest_of_the_charges_tried_at_fermi_levels": "below 1.11 eV", "formation_energy_in_hse06_ev": 0.73, "formation_energy_in_r2scan_ev": 2.19, "correction_included_in_hse06_ev": 0.64, "bonds_of_the_added_H": "Al at 1.67, Al at 1.74 Å", "unpaired_electrons_tried_in_either_method": [0], "starts": {"HSE06": 1, "r²SCAN": 9}, "largest_force_ev_per_angstrom": 0.025, "relaxed_positions_of_atoms_that_moved_over_0.15_angstrom": {"Al12": [6.07, 2.54, 7.99], "Al25": [9.93, 3.66, 8.53], "Al40": [8.41, 3.53, 4.91], "H108": [8.48, 3.82, 7.58]}}, {"charge": "+1", "unpaired_electrons": 1, "carriers": "on or beside the defect", "formation_energy_in_hse06_ev": 2.23, "formation_energy_in_r2scan_ev": 3.02, "correction_included_in_hse06_ev": 0.13, "bonds_of_the_added_H": "Al at 1.63, Al at 1.66 Å", "atoms_with_most_spin": [{"atom": "Al40", "spin": 0.27, "from_the_added_atom_angstrom": 2.5, "bonds": "N at 1.87, N at 1.93, N at 1.97 Å"}, {"atom": "Al12", "spin": 0.2, "from_the_added_atom_angstrom": 2.6, "bonds": "N at 1.79, N at 1.82, N at 1.84 Å"}, {"atom": "H108", "spin": 0.16}], "other_minima": [{"uncorrected_energy_over_this_in_hse06_ev": -0.34, "unpaired_electrons": 1, "carriers": "some trapped elsewhere in the film"}], "unpaired_electrons_tried_in_either_method": [1], "starts": {"HSE06": 2, "r²SCAN": 19}, "largest_force_ev_per_angstrom": 0.011, "relaxed_positions_of_atoms_that_moved_over_0.15_angstrom": {"Al12": [6.29, 2.58, 7.78], "Al18": [7.55, 5.08, 8.07], "Al25": [9.97, 3.68, 8.56], "Al32": [1.98, 4.13, 8.47], "Al40": [8.3, 3.49, 5.19], "N89": [0.41, 5.08, 8.05], "N100": [6.0, 4.26, 8.48], "H108": [8.58, 3.89, 7.68]}}, {"charge": "0", "unpaired_electrons": 0, "carriers": "on or beside the defect", "lowest_of_the_charges_tried_at_fermi_levels": "above 1.11 eV", "formation_energy_in_hse06_ev": 2.94, "formation_energy_in_r2scan_ev": 3.22, "bonds_of_the_added_H": "Al at 1.73, Al at 1.80 Å", "shortest_new_or_shortened_unbridged_contacts_between_the_films_cations": ["Al18–Al25 at 2.49 Å"], "unpaired_electrons_tried_in_either_method": [0, 2], "starts": {"HSE06": 1, "r²SCAN": 36}, "largest_force_ev_per_angstrom": 0.024, "relaxed_positions_of_atoms_that_moved_over_0.15_angstrom": {"Al12": [6.3, 2.6, 7.79], "Al18": [7.7, 5.03, 8.15], "Al25": [9.8, 3.74, 8.51], "Al40": [8.33, 3.48, 5.17], "Al43": [4.87, 9.83, 0.33], "Al52": [6.87, 7.87, 0.26], "Al54": [8.33, 0.25, 1.45], "N61": [7.58, 6.13, 9.89], "N62": [6.35, 10.76, 1.29], "N76": [5.13, 8.05, 0.6], "N84": [10.28, 2.0, 7.95], "N89": [0.44, 5.1, 8.03], "N100": [6.03, 4.3, 8.47], "H108": [7.67, 2.89, 6.66]}}, {"charge": "−1", "unpaired_electrons": 1, "carriers": "on or beside the defect", "formation_energy_in_hse06_ev": 6.41, "formation_energy_in_r2scan_ev": 6.04, "correction_included_in_hse06_ev": 0.19, "bonds_of_the_added_H": "Al at 1.72 Å", "shortest_new_or_shortened_unbridged_contacts_between_the_films_cations": ["Al18–Al25 at 2.52 Å", "Al18–Al40 at 2.71 Å"], "atoms_with_most_spin": [{"atom": "Al18", "spin": 0.28, "from_the_added_atom_angstrom": 2.8, "bonds": "N at 1.87, N at 1.87, Al at 2.52, Al at 2.71 Å"}, {"atom": "Al40", "spin": 0.23, "from_the_added_atom_angstrom": 2.0, "bonds": "N at 1.91, N at 1.98, N at 2.04, Al at 2.71 Å"}], "other_minima": [{"uncorrected_energy_over_this_in_hse06_ev": -0.23, "unpaired_electrons": 1, "carriers": "some trapped elsewhere in the film"}], "unpaired_electrons_tried_in_either_method": [1], "starts": {"HSE06": 2, "r²SCAN": 30}, "largest_force_ev_per_angstrom": 0.025, "relaxed_positions_of_atoms_that_moved_over_0.15_angstrom": {"Al12": [6.33, 2.48, 7.75], "Al18": [7.67, 4.82, 7.63], "Al25": [9.78, 3.75, 8.5], "Al26": [4.59, 5.36, 8.53], "Al27": [6.37, 4.75, 10.18], "Al35": [9.66, 1.02, 6.5], "Al37": [1.16, 1.02, 7.9], "Al43": [4.87, 9.81, 0.35], "Al45": [4.36, 6.07, 1.93], "Al52": [6.87, 7.84, 0.29], "Al54": [8.34, 0.24, 1.46], "N61": [7.55, 6.16, 9.98], "N62": [6.35, 10.75, 1.31], "N70": [5.04, 2.09, 6.5], "N76": [5.12, 8.02, 0.63], "N84": [10.27, 2.0, 7.96], "N89": [0.43, 5.1, 8.02], "N100": [6.07, 4.24, 8.39], "H108": [7.66, 2.23, 6.69]}}]}